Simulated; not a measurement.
{"property": "binding energies and charge levels of a defect pair", "host": "In₀.₅Ga₀.₅As, with In and Ga in alternate (001) planes (the real alloy is mostly random)", "formula": "InGaAs2", "space_group": "P-4m2", "defect": "Sn on a site of In next to Te on a site of As", "symbol": "Sn_In–Te_As", "method": "The defects' values and the gaps are calculated by DFT, and not measured. The main ones are the hybrid HSE06's, with r²SCAN's beside them where those were obtained. The program is the DFT code, a plane-wave PAW code, at 420 eV, with one mean-value k-point in each supercell. In every functional the cell is held at r²SCAN's lattice, and the host's sites and the distances between them are r²SCAN's. At each charge r²SCAN relaxed many starts in the small cell (sites, bonds made or broken, spins and random moves), and the best of those in the main cell. HSE06 then relaxed the best few at the charges that might be stable, with further starts where a carrier might settle on one atom. In the main cell the lowest states' energies add r²SCAN's change from that k-point to a 2×2×2 mesh. Charged cells have Kumagai and Oba's correction (Phys. Rev. B 89, 195205), by our own code, with the static permittivity. Band edges are the perfect crystal's in the same functional, a hybrid's from a coarse mesh plus r²SCAN's change to a fine one, and they aren't shifted to the measured gap. As a check of the size, r²SCAN's lowest structures were relaxed again in the large cell. There is no spin–orbit coupling, dispersion term or vibrational energy. Each run's spin is collinear and fixed. Open shells with no net spin were tried only on dangling bonds in a covalent crystal, or where some moments had turned over by themselves. Holes on separate anions were mostly tried only with parallel spins, so their net spin is undecided.", "known_error": "Against 60 measured levels of pairs, most of them in Si and none a deep one in an oxide, this method's HSE06 missed by 0.09 eV on average and by at most 0.42, so close levels or spins may be in the wrong order, and 14 of the 60 came out metastable or at or beyond a band's edge. Against 18 measured binding energies HSE06 missed by 0.21 eV on average and by at most 0.74, nearly always binding too strongly. Other functionals' values weren't checked against measurements. Levels in wide-gap oxides and nitrides are probably less sure, since they move with the share of exact exchange. The large cell moved about 95% of r²SCAN's levels and bindings by 0.09 eV or less, though it tends to move a layered host's further. Searching 61 defects again, with three times the random moves, found a lower state in HSE06 for 5 of them, by 0.2 to 0.5 eV, and at 7 of 183 stable charges.", "definitions": "The two parts are nearest neighbours of their kinds of site, and an interstitial lies beside its partner or on an atom beside it. A binding energy is the separate parts' energy less the pair's, so it's positive where they attract. At a fixed charge the parts share it in the cheapest way that their counted states allow, which may leave a hole (h⁺) or an electron (e⁻) to the crystal. At a given Fermi level each has its own stable charge, and electrons come and go at that level. A neutral defect is the lowest of its neutral state and its charged ones with their carriers given to the crystal, at the band's edge or self-trapped. Each charge has the lowest sites, shape and spin that were found for it, so a level may join states on unlike sites. Levels are thermodynamic. Stable charges, structures and unlabelled values are HSE06's. A level at or just beyond an edge is of a localised state, and may lie inside the real gap, above all where HSE06's is too narrow. Another functional's values are for the same charges, from its own valence band, and may lie outside its own gap. They're left out where no such state was obtained in it, or its lowest isn't counted. A state isn't counted if a carrier has over 30% of its weight spread on the far half of the atoms, so shallow, hydrogen-like levels are missing, and such a donor or acceptor shows as charged across the gap. Nor is one in which the host breaks down at an extreme charge, by joining its anions with more holes than the parts bring or by further atoms leaving their sites, though most that have a milder charge's shape do count, as do most pairs with v_O at +2. Such states weren't searched in full. A state's energy is its cell's less the perfect cell's, with its electrons exchanged at the valence band's top and no reservoir for its atoms. Its nearest atoms are in Å from its middle. An atom's moment is the spin in its share of the cell, which can be a neighbour's dangling bond's. A small v is a vacancy.", "notes_with_values_in_HSE06_unless_they_name_another_method": [], "band_gap_eV": {"HSE06": 0.63, "r2SCAN": 0.29}, "binding_energies": {"at_fixed_charge": [{"reaction": "Sn_In(+1) + Te_As(+1) → Sn_In–Te_As(+2)", "binding_eV": {"HSE06": -0.44, "r2SCAN": -0.43, "r2SCAN_in_the_large_cell": -0.43}}], "by_fermi_level_in_HSE06": [{"fermi_level": "the valence band's top", "reaction": "Sn_In(+1) + Te_As(+1) → Sn_In–Te_As(+2)", "binding_eV": {"HSE06": -0.44}}, {"fermi_level": "mid-gap", "reaction": "Sn_In(+1) + Te_As(+1) → Sn_In–Te_As(+2)", "binding_eV": {"HSE06": -0.44}}, {"fermi_level": "the conduction band's bottom", "reaction": "Sn_In(+1) + Te_As(+1) → Sn_In–Te_As(+2)", "binding_eV": {"HSE06": -0.44}}], "between_neutral_defects_in_HSE06": {"binding_eV": {"HSE06": -0.44}, "with_their_carriers_in_the_crystal": ["Sn_In–Te_As(+2)", "Sn_In(+1)", "Te_As(+1)"]}, "further_apart_in_r2SCAN": {"charge": 2, "about": "Some pairings beyond nearest neighbours, on the nearest pair's kinds of site, each relaxed once at its spin, with no search. A negative energy means that it's bound more strongly.", "pairings": [{"sites_apart_Å": 4.8, "energy_above_the_nearest_pair_eV": {"r2SCAN": -0.21}}, {"sites_apart_Å": 4.91, "energy_above_the_nearest_pair_eV": {"r2SCAN": -0.21}}]}}, "stable_charges_in_HSE06": [2], "charge_transition_levels": [], "parts_alone": {"Sn_In": {"stable_charges_in_HSE06": [1], "charge_transition_levels": []}, "Te_As": {"stable_charges_in_HSE06": [1], "charge_transition_levels": []}}, "states": [{"method": "HSE06, with r²SCAN's change to the finer mesh in its energy", "charge": 2, "stable_for_fermi_levels_eV": [0.0, 0.63], "net_spin_μB": 0, "structure": "One Sn lies on a 4-fold site of In, with 3 As at 2.60 Å and 1 Te at 2.82 Å. One Te lies on a 4-fold site of As, with 2 Ga at 2.78 Å, 1 Sn at 2.82 Å and 1 In at 2.88 Å. Those two atoms are 2.82 Å apart.", "energy_eV": {"HSE06": -2553.787}, "of_which_Kumagai_Oba_correction_eV": 0.391, "nearest_atoms": ["Sn 0.00 -1.12 -0.85", "Te 0.00 1.12 0.85", "As 2.12 -0.97 -2.34", "As -2.12 -0.97 -2.34", "As 0.00 -3.07 0.87", "Ga 2.32 1.11 2.38", "Ga -2.32 1.11 2.39", "In 0.00 3.41 -0.89"]}], "search": {"charges_tried": [0, 1, 2, 3, 4], "r2SCAN_relaxations_in_the_small_cell": 196, "r2SCAN_relaxations_in_the_main_cell": 12, "HSE06_relaxations": 1}, "host_crystal": {"lattice": "relaxed in r²SCAN", "primitive_cell_Å": ["4.1527 0.0000 0.0000", "0.0000 4.1527 0.0000", "0.0000 0.0000 5.9236"], "atoms_Å": ["In 0.0000 0.0000 0.0000", "Ga 2.0764 2.0764 2.9618", "As 0.0000 2.0764 1.5987", "As 2.0764 0.0000 4.3249"], "static_permittivity_in_r2SCAN_xx_yy_zz": [13.7, 13.7, 13.3], "supercells": {"small": {"atoms": 64, "nearest_image_Å": 11.7}, "main": {"atoms": 216, "nearest_image_Å": 17.6, "matrix": [[3, -3, 0], [3, 3, 0], [0, 0, 3]], "k_point": [0.23, -0.23, -0.25]}, "large": {"atoms": 408, "nearest_image_Å": 24.2}}}, "run_times": ["search of many r²SCAN relaxations, four at a time, in the small cell, 9 runs (64 atoms): 1,066 to 2,707 s each on 16 vCPUs (AMD EPYC).", "r²SCAN relaxation, in the main cell, 15 runs: 7 to 19 s each on one H100.", "HSE06 band edges, in the primitive cell (4 atoms): 13 s on 32 vCPUs (AMD EPYC).", "r²SCAN band edges, in the primitive cell, 2 runs (4 atoms): 5 to 14 s each on 32 vCPUs (AMD EPYC).", "HSE06 relaxation, in the main cell, 2 runs: 20 s each on one H100.", "r²SCAN single point, in the main cell on 2×2×2 k-points, 6 runs: 12 to 13 s each on one H100.", "r²SCAN single point, in the main cell: 6 s on one H100.", "r²SCAN relaxation, in the large cell, 2 runs: 15 to 19 s each on one H100."]}